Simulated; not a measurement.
{"formula": "LiAgZnF4", "space_group": "Imma", "property": "electric field gradients and quadrupole couplings", "method": {"name": "r²SCAN", "program": "dft", "known_error": "In our tests on 74 crystals, 83 quadrupole couplings of various elements lay typically 10% from the measured ones, and within 25% four times in five, though small ones can be far off."}, "notes": ["The gradients are for atoms at rest. Vzz is the tensor's principal value of largest size. A coupling is the size of eQVzz/h, for the isotope's tabulated quadrupole moment Q (Stone, IAEA, INDC(NDS)-0833, 2021). A site's number counts its element's sites in the structure's order.", "The remaining notes are on the crystal's structure and ground state.", "r²SCAN puts Cu's and Ag's filled d levels too high, so such a compound's gap is typically 1 to 2 eV too narrow, and can close."], "caution": "Some of these results are doubtful; see the notes after them.", "values": {"sites": {"Li": {"Vzz_1e21_V_per_m2": 0.185, "asymmetry": 0.37, "isotope": "7Li", "quadrupole_coupling_size_MHz": 0.179, "highest_NQR_line_MHz": 0.092}, "Ag": {"Vzz_1e21_V_per_m2": 6.77, "asymmetry": 0.22}, "Zn": {"Vzz_1e21_V_per_m2": -3.93, "asymmetry": 0.78, "Vzz_axis": "at 36° to its shortest bond (to F)", "isotope": "67Zn", "quadrupole_coupling_size_MHz": 11.6, "highest_NQR_line_MHz": 3.18}, "F1": {"Vzz_1e21_V_per_m2": 3.85, "asymmetry": 0.99}, "F2": {"Vzz_1e21_V_per_m2": 3.63, "asymmetry": 0.76}}}, "structure": {"cell": {"a": 5.768, "b": 6.457, "c": 9.506}, "sites": [["Li", "4c", 0.25, 0.25, 0.25], ["Ag", "4e", 0, 0.25, 0.674], ["Zn", "4a", 0, 0, 0], ["F", "8h", 0, 0.0499, 0.2087], ["F", "8i", 0.2246, 0.25, 0.0045]], "relaxed_in": "r²SCAN", "starting_structure": "a calculated one from the Alexandria database"}, "ground_state": {"method": "r²SCAN", "program": "dft", "energy_above_hull_meV_per_atom": 63, "magnetic_order": "none"}, "notes_on_the_results": {"notes": ["Where the asymmetry is near 1, Vzz's sign and axis say little."]}, "run_times": {"this_property": ["r²SCAN single point with electric field gradients (14 atoms, 240 k-points): 24 s on 4 vCPUs (Intel Xeon)."]}}